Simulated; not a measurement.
{"formula": "Se2S", "space_group": "C2", "property": "point defect", "of": {"defect": "interstitial H"}, "method": {"name": "r²SCAN+rVV10 supercell at one k-point, searched from several starting structures in PBEsol, corrected for its size, and set against HSE06's band edges", "program": "VASP 6.6.1, with our DFT code for the band edges and the permittivity, and pydefect 0.10.1 for the correction"}, "notes": ["Charges from +1 to −1 were calculated, in a supercell of 48 atoms whose images lie 11.5 Å apart. There, at one mean-value k-point, away from Γ, VASP relaxed 13 defect structures with PBEsol, and then, with r²SCAN+rVV10, the best at each charge that the defect held. A relaxation stops, often at its first step in the second functional, once it is predicted to gain under 4 meV more in the first or 8 meV in the second, and that gain is counted. One that runs out of steps may have up to 50 meV left. The size correction (after Kumagai and Oba) uses a static permittivity of 6.5 to 12.2 by axis.", "H₂ is taken as no richer than at 1000 K and 1 bar, and all else is at 0 K. Steam and hydrogen's other gaseous compounds are counted only as solids at 0 K, so in a crystal that hydrogen reduces easily the true formation energy is higher.", "Only the nearest neighbours are listed, so longer bonds may be left out.", "The remaining notes are on the crystal's structure and ground state.", "The gap in r²SCAN+rVV10 is typically 20 to 30% too narrow, by our tests."], "caution": "Some of these results are doubtful; see the notes after them.", "values": {"host_band_gap_eV": 2.05, "stable_charges": [1, 0, -1], "transition_levels": [{"charges": "+1/0", "above_valence_band_eV": 0.6, "below_conduction_band_eV": 1.44}, {"charges": "0/-1", "above_valence_band_eV": 1.08, "below_conduction_band_eV": 0.96}], "formation_energy_with_fermi_level_at_valence_band_top_eV": {"+1": 0.78, "0": 1.38, "-1": 2.46}, "formation_energy_with_fermi_level_in_mid_gap_eV": 1.38, "growth_for_these_energies": {"favours_the_defect": "most", "chemical_potentials_from_elements_at_0_K_eV": {"H": -0.71}, "in_equilibrium_with": ["H₂ gas at 1000 K and 1 bar"]}, "unpaired_electrons": {"+1": 0, "0": 1, "-1": 0}, "capture_of_a_carrier": {"charge_before": -1, "captures": "hole", "zero_phonon_line_eV": 1.09, "relaxation_energy_eV": 0.38, "mean_phonon_energy_meV": 21, "huang_rhys_factor": null, "classical_barrier_to_nonradiative_capture_eV": 0.33, "emission_peak_if_radiative_eV": 0.71, "emission_width_at_300_K_eV": 0.34}}, "structure": {"cell": {"a": 7.288, "b": 4.448, "c": 4.824, "beta": 90.69}, "sites": [["Se", "4c", 0.1148, 0, 0.3256], ["S", "2a", 0, 0.6933, 0]], "relaxed_in": "r²SCAN+rVV10", "starting_structure": "a calculated one from the Alexandria database"}, "ground_state": {"method": "r²SCAN+rVV10", "program": "our DFT code", "energy_above_hull_meV_per_atom": 35, "magnetic_order": "none"}, "notes_on_the_results": {"notes": ["Aligned by the mean electrostatic potential, HSE06's valence-band top lies 0.25 eV below r²SCAN+rVV10's, and its conduction-band bottom 0.33 eV above r²SCAN+rVV10's, whose gap is 1.46 eV with the supercell's settings. Unless it is said below, a deep level stays put while those edges move, so its depth changes by that edge's shift.", "At a charge of +1, it has 1 S at 1.36 Å. At a charge of 0, with one unpaired electron and 55% of the atoms' spin on one Se, it has 1 S at 1.37 Å. At a charge of −1, it has 1 S at 1.36 Å, and one S atom has moved 0.8 Å towards it.", "At a charge of −1 the defect can capture a hole from the valence-band top, which frees 1.09 eV. The atoms then move, by 8.4 amu^½ Å in mass-weighted distance, and give 0.38 eV to phonons, so the emission peaks at 0.71 eV. By the forces that set off that motion, the phonons' mean energy is 21 meV, and so the Huang–Rhys factor is 18. That makes the band 0.21 eV wide at half its height in the cold, and 0.34 eV at 300 K. The two states' parabolas cross 0.33 eV up, which is the classical barrier to capture without light. Any error in HSE06's gap passes into these energies. Stiff modes rule the phonons' mean energy, and far softer ones the atoms' motion, so that Huang–Rhys factor can't be trusted. In our tests in GaN, this method's emission peaks were 0.15 to 0.9 eV too low.", "H is bonded at −1 as it is at +1, so it isn't a hydride there, and the two electrons are on the host."], "on_the_method": {"known_error": "This sort of defect wasn't checked systematically, but donors' levels deeper than 0.1 eV were 0.4 eV from measured ones on average, and anion vacancies' 0.6 eV; formation energies were 0.5 eV off for Schottky and Frenkel pairs, nearly all in halides, and a like calculation of neutral oxygen vacancies was 0.8 eV off."}}, "run_times": {"this_property": ["Our DFT code, r²SCAN single point, 2 runs (3 atoms): 6 s (128 k-points) and 9 s (486 k-points) on 4 vCPUs (Intel Xeon).", "Our DFT code, r²SCAN single point with band energies, 3 runs (3 atoms, 128 k-points): from 6 s (bands at 27 k-points) to 11 s (bands at 215 k-points) on 4 vCPUs (Intel Xeon), summing to 24 s.", "Our DFT code, HSE06 single point with band energies (3 atoms, 180 k-points, bands at 7 k-points): 59 s on 16 vCPUs (Intel Xeon).", "Our DFT code, r²SCAN single point with band energies (3 atoms, 240 k-points, bands at 4 k-points): 4 s on 4 vCPUs (AMD EPYC).", "Our DFT code, r²SCAN DFPT Γ-point phonons, permittivity and Born charges with their ground state (3 atoms, 180 k-points, further k-points of its own for the field's response): 17 s on 16 vCPUs (Intel Xeon).", "pydefect, finite-size charge corrections, 14 runs: 2 to 3 s each on 4 vCPUs, summing to 29 s.", "Its runs, timed or not, include those on the perfect crystal, and any on an element, but not those behind its hull of competing phases."]}}